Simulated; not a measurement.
{"formula": "MgIn3Sn4", "space_group": "P4/mmm", "property": "Mössbauer parameters", "of": {"nucleus": "119Sn"}, "method": {"name": "r²SCAN", "program": "dft", "known_error": "In our tests its isomer shifts missed 27 measured ones by 0.12 mm/s on average, and its splittings were typically a quarter off, and too large for tin(II)."}, "notes": ["The parameters are for atoms at rest. Velocities are for the γ ray of 23.87 keV. The splitting has the sign of eQVzz, for the excited level's tabulated quadrupole moment Q of −132 mb (Stone, IAEA, INDC(NDS)-0833, 2021). A site's number counts its element's sites in the structure's order.", "The isomer shift is against CaSnO₃ or SnO₂, from the density at the nucleus by a straight line that is fitted to the measured shifts of 27 sites. How well it ranks similar crystals hasn't been tested.", "Spin–orbit coupling is left out, which can move the gradients at and beside In and Sn. In our tests it moved some heavy elements' by next to nothing, and Bi's in Bi₂Se₃ by over half.", "The remaining notes are on the crystal's structure and ground state.", "r²SCAN puts grey tin, the reference for Sn, about 0.1 eV per atom too far below white tin, the metal (against the real difference in Mehl et al., arXiv:2010.07168). So a metal's formation energy can be about 0.1 eV too high for each Sn atom, as our fit to measured intermetallics also finds, with a wide scatter. That changes its energy above the hull only where elemental Sn is a competing phase."], "values": {"sites": {"Sn1": {"isomer_shift_mm_per_s": 2.68, "quadrupole_splitting_mm_per_s": 0.35, "Vzz_1e21_V_per_m2": -4.26, "asymmetry": 0, "Vzz_axis": "along c"}, "Sn2": {"isomer_shift_mm_per_s": 2.89, "quadrupole_splitting_mm_per_s": 0.24, "Vzz_1e21_V_per_m2": -2.95, "asymmetry": 0, "Vzz_axis": "along c"}}, "mean_isomer_shift_mm_per_s": 2.79}, "structure": {"cell": {"a": 3.43, "c": 17.693}, "sites": [["Mg", "1a", 0, 0, 0], ["In", "1b", 0, 0, 0.5], ["In", "2g", 0, 0, 0.2441], ["Sn", "2h", 0.5, 0.5, 0.1138], ["Sn", "2h", 0.5, 0.5, 0.3728]], "relaxed_in": "r²SCAN", "starting_structure": "a calculated one from the Alexandria database"}, "ground_state": {"method": "r²SCAN", "program": "dft", "energy_above_hull_meV_per_atom": 119, "magnetic_order": "none"}, "notes_on_the_results": {"notes": ["At Sn2, a coarser mesh of k-points changes the quadrupole splitting by 0.02 mm/s.", "By Löwdin's projections, Sn1's valence shell holds 1.69 s and 2.81 p electrons, of which the p orbital along the axis of Vzz holds 1.02 electrons, and the two across it 0.90 each on average; Sn2's valence shell holds 1.61 s and 2.28 p electrons, of which the p orbital along the axis of Vzz holds 0.78 electrons, and the two across it 0.75 each on average. These counts move charge from anions to cations, so they compare only between sites with like neighbours, and to about 0.03 electron. In our tests an imbalance of under 0.2 electron followed the gradient poorly. In a few test crystals an s electron was worth about +3.6 mm/s of shift, and a p electron −0.4."]}, "run_times": {"this_property": ["r²SCAN single point with electric field gradients (8 atoms, 1,944 k-points): 14 s on 16 vCPUs (AMD EPYC).", "r²SCAN single point with electric field gradients (8 atoms, 900 k-points): 24 s on 4 vCPUs (AMD EPYC).", "r²SCAN single point (8 atoms, 484 k-points): 39 s on 4 vCPUs (AMD EPYC).", "Together these used 7.9 vCPU-minutes."]}}